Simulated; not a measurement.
{"formula": "PdAuO2", "space_group": "C2/m", "property": "relaxed structure and formation energy", "method": {"name": "r²SCAN", "program": "dft", "known_error": "On oxides and halides in our tests, it missed measured formation enthalpies by 0.07 eV per atom and volumes by 1% on average. Its competing phases and elements may have used one too. Put on one zero, their energies agreed within 0.13 meV per atom in nine of ten, but about one magnetic run in fifty ended in another state."}, "notes": ["A learned potential took the relaxation's first steps, and DFT finished it. No distortion of lower symmetry was looked for, except any that an order of spins or orbitals brings, so the crystal may be unstable against one.", "The values with spin–orbit coupling rest on a further run, with no atom moved. All the others leave it out.", "The hull is built from a list of measured and predicted phases of these elements, in the same method. Most of those were relaxed by a learned potential and then loosely by DFT, which in a few left the potential's cell as it was.", "In our tests the cohesive energies of 22 transition metals missed by 0.4 eV per atom on average, and a compound carries its elements' errors in proportion.", "A label such as Pd1 counts that element's sites, in the structure's order.", "The formation energy is relative to fcc Pd (ferromagnetic in r²SCAN, unlike the real metal; the moments lower that metal by about 10 meV per Pd atom), fcc Au and O₂ molecules.", "The relaxed crystal is itself among the listed phases, one from the Materials Project."], "caution": "Some of these results are doubtful; see the notes after them.", "structure": {"cell": {"a": 12.44, "b": 3.043, "c": 6.188, "beta": 108.71}, "sites": [["Pd", "2a", 0, 0, 0], ["Pd", "2d", 0, 0.5, 0.5], ["Au", "4i", 0.2331, 0, 0.7858], ["O", "4i", 0.0601, 0, 0.7252], ["O", "4i", 0.4003, 0, 0.8366]], "relaxed_in": "r²SCAN", "before_relaxation": {"source": "a calculated one from the Materials Project", "space_group": "C2/m", "cell": {"a": 12.453, "b": 3.046, "c": 6.18, "beta": 108.63}, "sites": [["Pd", "2a", 0, 0, 0], ["Pd", "2d", 0, 0.5, 0.5], ["Au", "4i", 0.2332, 0, 0.7852], ["O", "4i", 0.0605, 0, 0.725], ["O", "4i", 0.4004, 0, 0.8357]]}}, "values": {"formation_energy_eV_per_atom": -0.337, "energy_above_hull_meV_per_atom": 41, "cohesive_energy_eV_per_atom": 3.64, "band_gap_eV": 0.0, "states_at_fermi_level_per_eV_per_atom": 0.1, "unenhanced_sommerfeld_coefficient_mJ_per_K2_per_mol_of_atoms": 0.23, "density_g_per_cm3": 10.04, "volume_Å3_per_atom": 13.87, "magnetic_order": "none", "formation_energy_with_spin_orbit_eV_per_atom": -0.338, "band_gap_with_spin_orbit_eV": 0.0, "states_at_fermi_level_with_spin_orbit_per_eV_per_atom": 0.13, "dimensions_of_bonding": 3, "is_polar": false, "nearest_neighbours_Å": {"Au–O": 2.0, "Pd–O": 2.02}, "neighbours": {"Pd1": "6 O (4 at 2.02 and 2 at 2.07 Å) [PdO₆ octahedron, angles 82 to 98°]", "Pd2": "6 O (4 at 2.04 and 2 at 2.75 Å) [PdO₄ square, angles 83 to 97°]", "Au": "2 O at 2.00 and 2.06 Å (179° apart) and 4 Au (2 at 2.97 and 2 at 3.04 Å)", "O1": "3 Pd (2 at 2.04 and 1 at 2.07 Å) and 1 Au at 2.06 Å", "O2": "1 Au at 2.00 Å and 3 Pd (2 at 2.02 and 1 at 2.75 Å)"}, "shortest_distances_of_other_pairs_Å": {"Pd–Pd": 3.04, "Pd–Au": 3.25}, "lowest_mixture_of_other_formulas": [{"formula": "Pd2AuO4", "space_group": "I4_1/a", "share_of_atoms": 0.875, "formation_energy_eV_per_atom": -0.432, "structure_is_by_analogy": true}, {"formula": "Au", "share_of_atoms": 0.125}], "energy_above_that_mixture_meV_per_atom": 41}, "notes_on_the_results": {"notes": ["The states at the Fermi level are averaged over about 0.1 eV. Its bands overlap so little that this average may be what gives it most of them, so they and the Sommerfeld coefficient are only rough.", "Through its 6 O, each Pd shares edges with 6 Pd. That count leaves out Au.", "Learned potentials relaxed some other structures of this formula and put them higher, and DFT didn't calculate them, so one may still be lower. The nearest are in space groups R-3m and P6_3/mmc, and are estimated to lie about 25 and 25 meV per atom higher.", "No lower state came from starting with parallel or opposed spins.", "It has no gap, as the valence and conduction bands overlap, by at least 0.03 eV.", "With spin–orbit coupling it has no gap, as the valence and conduction bands overlap by at least 0.04 eV. Without it there is none, as they overlap by at least 0.03 eV. The two overlaps come from different k-points, so a change in them needn't all be the coupling's.", "Its bands, in r²SCAN, touch or overlap only slightly, and that functional can close a real gap."]}, "run_times": {"relaxation_and_ground_state": ["r²SCAN single point, 9 runs (8 atoms): from 5 s to 35 s (both of those: 160 k-points, spin-polarised, light settings) on 4 vCPUs, summing to 2.0 min.", "r²SCAN single point, 3 runs: from 5 s (16 atoms, 80 k-points, spin-polarised, light settings) to 11 s (16 atoms, 96 k-points, spin-polarised, light settings) on 16 vCPUs (AMD EPYC), summing to 25 s.", "r²SCAN relaxation (8 atoms, 384 k-points, 6 steps): 38 s on 4 vCPUs (Intel Xeon Platinum 8488C).", "r²SCAN single point with band energies, 3 runs (8 atoms, 450 k-points): from 9 s (bands at 50 k-points) to 23 s (bands at 577 k-points) on 4 vCPUs, summing to 46 s.", "r²SCAN single point with band energies (8 atoms, 450 k-points, bands at 1,919 k-points): 24 s on 16 vCPUs (AMD EPYC).", "r²SCAN single point with density of states (8 atoms, 200 k-points, 1,600-point k-mesh for the density of states): 18 s on 4 vCPUs (AMD EPYC 9R45).", "r²SCAN+SOC single point with density of states (8 atoms, 200 k-points, 1,600-point k-mesh for the density of states): 68 s on 16 vCPUs (AMD EPYC).", "r²SCAN+SOC single point with band energies (8 atoms, 200 k-points, bands at 12 k-points): 27 s on 4 vCPUs (Intel Xeon 6975P-C).", "Together these used 48 vCPU-minutes."]}}